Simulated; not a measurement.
{"formula": "Pd8Pt2Sb", "space_group": "C2/m", "property": "optical response and colour of a metal", "method": {"name": "r²SCAN", "program": "dft", "known_error": "In our tests on 21 metals, its reflectance near 633 nm missed the measured one by 4 percentage points in the median, but by 19 to 28 in copper, TiN and AuAl₂, and in an earlier test by 38 in VN."}, "notes": ["The spectrum is that of independent particles, without local fields or spin–orbit coupling. The free electrons' damping isn't calculated, but taken as 0.1 eV. The transitions between bands are smeared by 0.1 eV, and their lifetimes, which would smooth peaks and dips, are left out.", "A reflectance is a flat surface's at normal incidence, and the colour is that of its mirror reflection in daylight. They and ε are means over polarisations. The film is free-standing and has that mean ε, and the sunlight is AM1.5G. The sphere is far smaller than the wavelength, and a value for a range is a mean over photon energy.", "The lowest plasmon is taken as the first energy at which ε₁ rises through zero with an ε₂ under 2, or under 5 if that zero is sharp. The strongest peak of energy loss can lie far higher. Over 8 eV ε₁ often grazes zero, so the plasmon can be many eV wide, and another zero could have counted. Its energy hasn't been tested against measurement."], "structure": {"cell": {"a": 14.234, "b": 3.981, "c": 6.149, "beta": 104.15}, "sites": [["Pd", "4i", 0.0911, 0, 0.4521], ["Pd", "4i", 0.1823, 0, 0.9074], ["Pd", "4i", 0.363, 0, 0.8189], ["Pd", "4i", 0.4541, 0, 0.2727], ["Pt", "4i", 0.2736, 0, 0.3669], ["Sb", "2a", 0, 0, 0]], "relaxed_in": "r²SCAN", "starting_structure": "a guess, made by putting other elements into another crystal's structure, and relaxing or resizing it with learned potentials"}, "values": {"unscreened_plasma_energy_of_free_electrons_eV": 3.62, "least_unscreened_plasma_energy_over_polarisations_eV": 3.21, "polarisation_of_plasmon_and_onset": "in the direction in which the crystal conducts best", "lowest_plasmon_eV": 21.83, "interband_onset_eV": null, "reflectance_percent": {"450 nm": 63, "550 nm": 66, "633 nm": 69, "650 nm": 70}, "permittivity_at_633_nm": {"ε1": -14, "ε2": 20}, "interband_ε2": {"0.5 eV": 145, "0.75 eV": 83, "1 eV": 55, "1.25 eV": 39, "1.5 eV": 30, "2 eV": 20, "3 eV": 11, "5 eV": 5.0}, "plasmonic_quality_−ε1/ε2_at_633_nm": 0.67, "colour_CIELAB": {"L*": 85, "a*": 1, "b*": 3, "C*": 3}, "sunlight_absorbed_by_an_opaque_piece_percent": 28, "daylight_through_a_10_nm_film_percent": 22, "width_of_hyperbolic_range_eV": 0.0, "absorption_of_a_small_sphere_in_water_um2_per_um3": {"400 to 700 nm": 16, "700 to 1350 nm": 3.2}, "mean_interband_ε2_from_800_to_2500_nm": 63}, "ground_state": {"method": "r²SCAN", "program": "dft", "energy_above_hull_meV_per_atom": 7, "magnetic_order": "none"}, "notes_on_the_results": {"notes": ["The free electrons' plasma energy is 3.62 eV (3.8 along b, 3.8 at 29° from c and 3.2 at 15° from a). The plasmon is given for light polarised in the direction in which the crystal conducts best. That polarisation's ε₁ first rises through zero at 7.53 eV, but with an ε₂ of 3.3 that is too damped to count as a plasmon. With such a loss a zero counts only if its width is under a fifth of its energy, and this one's width is 6.26 eV. The lowest zero that is sharp, or has little loss, is the plasmon at 21.83 eV.", "For light polarised in the direction in which the crystal conducts best, the ε₂ of the transitions between bands is already over 1 at 0.3 eV, the lowest energy that is looked at, so no onset is given. A clear window, in which it stays under 1 just above the plasmon, is looked for only where the plasmon lies under 5 eV.", "At 633 nm, depending on the polarisation, the reflectance runs from 67 to 71%, a contrast of 4 points.", "The absorption of a small sphere of it in water has no strong, clear peak between 0.5 and 5 eV, but rises to 93 μm² per μm³ by 5 eV. The sphere's plasmon needs ε₁ near −3.5 and a small ε₂.", "From 6.99 eV to 7.53 eV, ε₁ is negative for one polarisation and positive for another. But to count as hyperbolic it has to be larger in size than ε₂ in both, and no such range is 0.05 eV wide. Within that stretch it comes nearest at 7.29 eV, where ε is −0.19 + 3.5i along b and 0.18 + 3.5i at 33° from c."]}, "run_times": {"this_property": ["r²SCAN single point with independent-particle optics (11 atoms, 405 k-points, 200 bands, k·p interpolation between the k-points): 94 s on 16 vCPUs (AMD EPYC)."]}}